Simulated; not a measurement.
{"formula": "Rb3Tb2DyTe6", "space_group": "C2/m", "property": "band gap", "method": {"name": "HSE06, without phonons or spin–orbit coupling, but for the values that name the coupling", "program": "our DFT code", "known_error": "In our tests on six semiconductors with 4f electrons in the core, HSE06's gap was narrower than the measured one, mostly an edge of absorption, by 0.35 eV on average and by up to 0.6."}, "notes": ["HSE06's band edges were sought on its k-mesh, at points where the ground state's bands lie at or near their edges, and where its own levels pointed to a narrower gap. So a place that symmetry doesn't fix is usually taken from those bands, and is only rough.", "Real 4f levels can lie within the gap, and absorb light below it.", "Coordinates of k are in the reciprocal axes of the conventional cell.", "The remaining notes are on the crystal's structure and ground state.", "Tb and Dy are calculated as trivalent, with their 4f electrons held in the core, so those moments and levels are left out. Their PAW files are pslibrary's, regenerated with an added f projector that was set by agreement with VASP.", "The ground state's values with spin–orbit coupling are our DFT code's without it, plus the changes that VASP finds in r²SCAN, since our DFT code can't add it with our PAW files that hold 4f electrons in the core."], "caution": "The crystal's structure or ground state is in some doubt; see the notes after the results.", "structure": {"cell": {"a": 7.771, "b": 13.46, "c": 8.824, "beta": 107.07}, "sites": [["Rb", "2a", 0, 0, 0], ["Rb", "4g", 0, 0.3329, 0], ["Tb", "4h", 0, 0.1666, 0.5], ["Dy", "2d", 0, 0.5, 0.5], ["Te", "4i", 0.2352, 0, 0.7023], ["Te", "8j", 0.2335, 0.3339, 0.7021]], "relaxed_in": "r²SCAN+rVV10", "starting_structure": "a calculated one from the Alexandria database"}, "values": {"band_gap_eV": 1.93, "gap_type": "indirect", "valence_top_at": "Γ", "conduction_bottom_at": "zone-boundary point k = (0.5, 0.5, −0.5)", "least_direct_gap_eV": 2.59, "least_direct_gap_at": "near k = (0, 0.87, 0)", "band_gap_with_spin_orbit_eV": 1.63, "least_direct_gap_with_spin_orbit_eV": 2.47}, "ground_state": {"method": "r²SCAN+rVV10", "program": "our DFT code", "energy_above_hull_meV_per_atom": 0, "band_gap_eV": 1.56, "band_gap_with_spin_orbit_eV": 1.26, "magnetic_order_without_4f_moments": "none"}, "notes_on_the_results": {"notes": ["The gap with spin–orbit coupling is HSE06's, less the 0.30 eV that the coupling takes from the gap in VASP's r²SCAN on this structure. That is only an estimate, and may be too wide, since VASP's band edges weren't searched for. The least direct gap with it is estimated in the same way. The coupling can't be added in our DFT code, since our PAW files with 4f electrons in the core are only scalar-relativistic.", "The remaining notes are on the crystal's structure and ground state.", "The ground state's band edges weren't searched for again with spin–orbit coupling, so its gap with that may be too wide."]}, "run_times": {"this_property": ["Our DFT code, HSE06 single point with band energies (12 atoms, 3×3×3 k-mesh, bands at 5 k-points): 4.1 min on 16 vCPUs (AMD EPYC)."]}}